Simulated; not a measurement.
{"formula": "LiGaBr3", "space_group": "P2_1/m", "property": "Bader charges", "method": {"name": "r²SCAN+rVV10, with Bader's analysis of the density", "program": "our DFT code", "known_error": "In our tests on over 100 crystals, our DFT code's and VASP's mean charges of an element differed by 0.01 e in the median, and by about 0.3 e at most, in perchlorates, where our DFT code's match a calculation with all the electrons."}, "notes": ["A Bader charge is not an oxidation state: in a salt it's usually smaller, and in an alloy it also counts how the atoms share the space.", "Our own script averages the atoms' charges, and gives any maximum of the density on a bond between two like atoms of a non-metal or metalloid to those atoms.", "The remaining notes are on the crystal's structure and ground state.", "The gap of a halide in r²SCAN+rVV10 is typically 25 to 35% too narrow, by our tests."], "structure": {"cell": {"a": 6.504, "b": 10.339, "c": 7.876, "beta": 92.88}, "sites": [["Li", "2a", 0, 0, 0], ["Li", "2d", 0.5, 0, 0.5], ["Ga", "2e", 0.0242, 0.25, 0.539], ["Ga", "2e", 0.1361, 0.25, 0.254], ["Br", "2e", 0.6597, 0.25, 0.5697], ["Br", "2e", 0.8625, 0.25, 0.0388], ["Br", "4f", 0.1695, 0.0669, 0.6917], ["Br", "4f", 0.3425, 0.069, 0.1802]], "relaxed_in": "r²SCAN+rVV10", "starting_structure": "a calculated one from the Materials Project"}, "values": {"mean_charges_e": {"Li": 0.91, "Ga": 0.99, "Br": -0.63}, "mean_basin_volumes_Å3": {"Li": 4.0, "Ga": 15.3, "Br": 37.1}}, "ground_state": {"method": "r²SCAN+rVV10", "program": "our DFT code", "energy_above_hull_meV_per_atom": 0, "magnetic_order": "none"}, "run_times": {"this_property": ["Our DFT code, r²SCAN+rVV10 single point with Bader charges (20 atoms, 72 k-points): 16 s on 16 vCPUs (AMD EPYC)."]}}